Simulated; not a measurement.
{"series": "Ions by the loss of PF3 from M(CO)2(PF3), in the gas", "what_changes": "the central atom, M", "about": "These values are gathered from the members' own records, and the series may have further members that aren't given here. A pair of members is compared in the methods that have both. The methods disagree on it if two put it in opposite orders, each by more than any stated margin, and it's otherwise too close to tell if one is within that margin. Signs are counted likewise. A percentage is null where the mean size is within the margin. Agreement between methods doesn't show that they're right.", "quantities": [{"quantity": "the threshold at 0 K of dissociative attachment, with the electron on what is lost, in eV", "methods_and_checks": ["A threshold is the least energy that an electron has to bring for the parts at rest, with no barrier or resonance calculated, and a negative one means that the step gives out energy. Single points in PySCF, in a triple-zeta basis with diffuse functions (quadruple zeta for CCSD(T)), on ωB97X-D3(BJ) structures, with a shared spin–orbit shift and, unless the value is vertical, zero-point energy. A member may never have been made. Each ion has the lowest form that any start reached. Other isomers weren't searched for, and may lie lower. Thresholds of attachment aren't checked against measurements."], "members": [{"member": "e⁻ + Mo(CO)2(PF3) → Mo(CO)2 + PF3⁻", "note": "The singlet of Mo(CO)2 lies too close to its triplet to be sure of its spin.", "ωB97M-V": 2.68, "PBE0-D3(BJ)": 2.7, "r²SCAN-D4": 2.7, "B2GP-PLYP-D3(BJ)": 3.03}, {"member": "e⁻ + Ru(CO)2(PF3) → Ru(CO)2 + PF3⁻", "ωB97M-V": 1.9, "PBE0-D3(BJ)": 1.85, "r²SCAN-D4": 1.9, "B2GP-PLYP-D3(BJ)": 2.04}, {"member": "e⁻ + Ni(CO)2(PF3) → Ni(CO)2 + PF3⁻", "ωB97M-V": 1.6, "PBE0-D3(BJ)": 1.53, "r²SCAN-D4": 1.66, "B2GP-PLYP-D3(BJ)": 1.88}, {"member": "e⁻ + Pt(CO)2(PF3) → Pt(CO)2 + PF3⁻", "ωB97M-V": 1.42, "PBE0-D3(BJ)": 1.33, "r²SCAN-D4": 1.37, "B2GP-PLYP-D3(BJ)": 1.43}], "agreement": {"margin": 0.05, "all methods": {"on_each_member's_sign": {"agree": 4, "disagree": 0}, "on_each_pair's_order": {"agree": 6, "disagree": 0}}, "PBE0-D3(BJ) against ωB97M-V": {"on_each_member's_sign": {"agree": 4, "disagree": 0}, "on_each_pair's_order": {"agree": 6, "disagree": 0}, "mean_difference": -0.0475, "mean_absolute_difference_as_percent_of_the_mean_size": 3.0, "mean_absolute_difference_in_changes_between_members_as_percent_of_their_mean_size": 8.6}, "r²SCAN-D4 against ωB97M-V": {"on_each_member's_sign": {"agree": 4, "disagree": 0}, "on_each_pair's_order": {"agree": 6, "disagree": 0}, "mean_difference": 0.0075, "mean_absolute_difference_as_percent_of_the_mean_size": 1.7, "mean_absolute_difference_in_changes_between_members_as_percent_of_their_mean_size": 8.6}, "B2GP-PLYP-D3(BJ) against ωB97M-V": {"on_each_member's_sign": {"agree": 4, "disagree": 0}, "on_each_pair's_order": {"agree": 6, "disagree": 0}, "mean_difference": 0.195, "mean_absolute_difference_as_percent_of_the_mean_size": 10.3, "mean_absolute_difference_in_changes_between_members_as_percent_of_their_mean_size": 28.4}}}, {"quantity": "the threshold at 0 K of dissociative ionisation, in eV", "methods_and_checks": ["A threshold is the least energy that an electron has to bring for the parts at rest, with no barrier or resonance calculated, and a negative one means that the step gives out energy. Single points in PySCF, in a triple-zeta basis with diffuse functions (quadruple zeta for CCSD(T)), on ωB97X-D3(BJ) structures, with a shared spin–orbit shift and, unless the value is vertical, zero-point energy. A member may never have been made. Each ion has the lowest form that any start reached. Other isomers weren't searched for, and may lie lower. The check that follows covers only the members that are marked as within it. On 16 measured thresholds of dissociative ionisation (of halomethanes, three hydrides and three carbonyls), ωB97M-V is off by a mean of 0.25 eV (2.1%), which passes the limit of 3% that was set beforehand, as do its trends."], "members": [{"member": "e⁻ + Mo(CO)2(PF3) → Mo(CO)2⁺ + PF3 + 2 e⁻", "note": "ωB97M-V lies 0.63 eV outside the other functionals' range for this value, so the main value is unsure. In smaller compounds of transition metals where it did so, CCSD(T) usually lay towards the others.", "ωB97M-V": 8.94, "PBE0-D3(BJ)": 9.57, "r²SCAN-D4": 9.85, "B2GP-PLYP-D3(BJ)": 9.81}, {"member": "e⁻ + Ru(CO)2(PF3) → Ru(CO)2⁺ + PF3 + 2 e⁻", "note": "ωB97M-V lies 0.35 eV outside the other functionals' range for this value, so the main value is unsure. In smaller compounds of transition metals where it did so, CCSD(T) usually lay towards the others.", "ωB97M-V": 8.74, "PBE0-D3(BJ)": 9.09, "r²SCAN-D4": 9.33, "B2GP-PLYP-D3(BJ)": 9.52}, {"member": "e⁻ + Ni(CO)2(PF3) → Ni(CO)2⁺ + PF3 + 2 e⁻", "note": "ωB97M-V lies 0.36 eV outside the other functionals' range for this value, so the main value is unsure. In smaller compounds of transition metals where it did so, CCSD(T) usually lay towards the others. The double hybrid lies 0.74 eV outside the other functionals' range for this value. Either side may be wrong, as where one determinant describes a species badly.", "ωB97M-V": 8.46, "PBE0-D3(BJ)": 8.82, "r²SCAN-D4": 9.8, "B2GP-PLYP-D3(BJ)": 10.53}, {"member": "e⁻ + Pt(CO)2(PF3) → Pt(CO)2⁺ + PF3 + 2 e⁻", "note": "ωB97M-V lies 0.38 eV outside the other functionals' range for this value, so the main value is unsure. In smaller compounds of transition metals where it did so, CCSD(T) usually lay towards the others.", "ωB97M-V": 9.76, "PBE0-D3(BJ)": 10.14, "r²SCAN-D4": 10.51, "B2GP-PLYP-D3(BJ)": 10.26}], "agreement": {"margin": 0.05, "all methods": {"on_each_member's_sign": {"agree": 4, "disagree": 0}, "on_each_pair's_order": {"agree": 3, "disagree": 3}}, "PBE0-D3(BJ) against ωB97M-V": {"on_each_member's_sign": {"agree": 4, "disagree": 0}, "on_each_pair's_order": {"agree": 6, "disagree": 0}, "mean_difference": 0.43, "mean_absolute_difference_as_percent_of_the_mean_size": 4.8, "mean_absolute_difference_in_changes_between_members_as_percent_of_their_mean_size": 21.0}, "r²SCAN-D4 against ωB97M-V": {"on_each_member's_sign": {"agree": 4, "disagree": 0}, "on_each_pair's_order": {"agree": 4, "disagree": 1, "too_close_to_tell": 1}, "mean_difference": 0.897, "mean_absolute_difference_as_percent_of_the_mean_size": 10.0, "mean_absolute_difference_in_changes_between_members_as_percent_of_their_mean_size": 58.8}, "B2GP-PLYP-D3(BJ) against ωB97M-V": {"on_each_member's_sign": {"agree": 4, "disagree": 0}, "on_each_pair's_order": {"agree": 3, "disagree": 3}, "mean_difference": 1.05, "mean_absolute_difference_as_percent_of_the_mean_size": 11.8, "mean_absolute_difference_in_changes_between_members_as_percent_of_their_mean_size": 117.1}}}, {"quantity": "the threshold at 0 K of dissociative attachment, with the electron on what remains, in eV", "methods_and_checks": ["A threshold is the least energy that an electron has to bring for the parts at rest, with no barrier or resonance calculated, and a negative one means that the step gives out energy. Single points in PySCF, in a triple-zeta basis with diffuse functions (quadruple zeta for CCSD(T)), on ωB97X-D3(BJ) structures, with a shared spin–orbit shift and, unless the value is vertical, zero-point energy. A member may never have been made. Each ion has the lowest form that any start reached. Other isomers weren't searched for, and may lie lower. Thresholds of attachment aren't checked against measurements."], "members": [{"member": "e⁻ + Mo(CO)2(PF3) → Mo(CO)2⁻ + PF3", "ωB97M-V": 1.22, "PBE0-D3(BJ)": 1.22, "r²SCAN-D4": 1.14, "B2GP-PLYP-D3(BJ)": 1.34}, {"member": "e⁻ + Ru(CO)2(PF3) → Ru(CO)2⁻ + PF3", "ωB97M-V": 0.35, "PBE0-D3(BJ)": 0.27, "r²SCAN-D4": 0.23, "B2GP-PLYP-D3(BJ)": 0.32}, {"member": "e⁻ + Ni(CO)2(PF3) → Ni(CO)2⁻ + PF3", "note": "The double hybrid lies 2.06 eV outside the other functionals' range for this value. Either side may be wrong, as where one determinant describes a species badly. In the reference determinant of B2GP-PLYP-D3(BJ), Ni(CO)2⁻ is a mixture of spins (⟨S²⟩ is 1.35, against 0.75 for a pure doublet), which makes B2GP-PLYP-D3(BJ) less sure.", "ωB97M-V": 0.78, "PBE0-D3(BJ)": 0.65, "r²SCAN-D4": 0.71, "B2GP-PLYP-D3(BJ)": 2.84}, {"member": "e⁻ + Pt(CO)2(PF3) → Pt(CO)2⁻ + PF3", "ωB97M-V": 0.23, "PBE0-D3(BJ)": 0.07, "r²SCAN-D4": 0.02, "B2GP-PLYP-D3(BJ)": 0.21}], "agreement": {"margin": 0.05, "all methods": {"on_each_member's_sign": {"agree": 3, "disagree": 0, "too_close_to_tell": 1}, "on_each_pair's_order": {"agree": 5, "disagree": 1}}, "PBE0-D3(BJ) against ωB97M-V": {"on_each_member's_sign": {"agree": 4, "disagree": 0}, "on_each_pair's_order": {"agree": 6, "disagree": 0}, "mean_difference": -0.0925, "mean_absolute_difference_as_percent_of_the_mean_size": 14.3, "mean_absolute_difference_in_changes_between_members_as_percent_of_their_mean_size": 15.6}, "r²SCAN-D4 against ωB97M-V": {"on_each_member's_sign": {"agree": 3, "disagree": 0, "too_close_to_tell": 1}, "on_each_pair's_order": {"agree": 6, "disagree": 0}, "mean_difference": -0.12, "mean_absolute_difference_as_percent_of_the_mean_size": 18.6, "mean_absolute_difference_in_changes_between_members_as_percent_of_their_mean_size": 13.5}, "B2GP-PLYP-D3(BJ) against ωB97M-V": {"on_each_member's_sign": {"agree": 4, "disagree": 0}, "on_each_pair's_order": {"agree": 5, "disagree": 1}, "mean_difference": 0.532, "mean_absolute_difference_as_percent_of_the_mean_size": 86.4, "mean_absolute_difference_in_changes_between_members_as_percent_of_their_mean_size": 188.5}}}]}